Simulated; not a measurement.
{"formula": "Ag2CdSnSe2S2", "space_group": "Fmm2", "property": "spin–orbit splittings at the band edges", "method": {"name": "r²SCAN with spin–orbit coupling", "program": "dft", "known_error": "In our tests on 11 semiconductors with no atom heavier than tellurium, r²SCAN's split-off energies were typically 5% under the measured ones (in Carrier and Wei, arXiv:cond-mat/0403409), while its gaps are usually too narrow, and its spin splittings have had only one test against measurement (Sakano et al., arXiv:1205.3005)."}, "notes": ["The bands, and so the gap, were made self-consistent with spin–orbit coupling, with no atom moved.", "Coordinates of k are in the reciprocal axes of the conventional cell.", "The remaining notes are on the crystal's structure and ground state.", "The ground state's two gaps alone don't show whether spin–orbit coupling has inverted the bands.", "r²SCAN+rVV10 puts Cu's and Ag's filled d levels too high, so such a compound's gap is typically 0.6 to 1.1 eV too narrow, and can close."], "caution": "Some of these results are doubtful; see the notes after them.", "structure": {"cell": {"a": 8.15, "b": 8.374, "c": 12.09}, "sites": [["Ag", "8b", 0.25, 0.25, 0], ["Cd", "4a", 0, 0, 0.2307], ["Sn", "4a", 0, 0, 0.7364], ["Se", "8c", 0, 0.2444, 0.8605], ["S", "8d", 0.2376, 0, 0.6143]], "relaxed_in": "r²SCAN+rVV10", "starting_structure": "a calculated one from the Open Quantum Materials Database"}, "values": {"r²SCAN_gap_without_the_coupling_eV": 0.34, "r²SCAN_gap_with_the_coupling_eV": 0.33, "valence_top_at": "near k = (0, 0.01, 0)", "conduction_bottom_at": "near k = (0, 0.01, 0)", "valence_spin_splitting_meV": 3, "valence_spin_splitting_coefficient_α_eV_Å": 0.11, "conduction_spin_splitting_meV": 6, "conduction_spin_splitting_coefficient_α_eV_Å": 0.53}, "ground_state": {"method": "r²SCAN+rVV10", "program": "dft", "energy_above_hull_meV_per_atom": 24, "magnetic_order": "none"}, "notes_on_the_results": {"notes": ["r²SCAN's gap with the coupling, 0.33 eV, is well under HSE06's with spin–orbit coupling, 0.88, which can make the spin splittings many times too large.", "Without the coupling, neither edge is a threefold level that lies clear of the other bands, so no split-off energy is given.", "Spins at the valence edge: the band's two branches lie 3.1 meV apart. The edge lies 0.016 Å⁻¹ from Γ, where time reversal makes them meet, and under 1 meV higher than the band there. Near Γ they part by 2αk, with a linear coefficient α of 0.11 eV Å across [0 0 1] and next to nothing along it. The spins circle round the point at right angles to k, in Rashba's pattern. Their component along any one axis makes up at most 56% of their squared length, with each direction of k weighted by its splitting squared.", "Spins at the conduction edge: the band's two branches lie 6.2 meV apart. The edge lies 0.006 Å⁻¹ from Γ, where time reversal makes them meet, and 1.3 meV lower than the band there. Near Γ they part by 2αk, with a linear coefficient α of 0.53 eV Å along [0 1 0], 0.24 along [1 0 0], and next to nothing at right angles to both. The spins circle round the point at right angles to k, in Rashba's pattern. Their component along any one axis makes up at most 83% of their squared length, with each direction of k weighted by its splitting squared."]}, "run_times": {"this_property": ["r²SCAN single point, 2 runs (8 atoms): 5 s (45 k-points) and 15 s (180 k-points) on 4 vCPUs (AMD EPYC).", "r²SCAN single point with band energies, 3 runs (8 atoms, 128 k-points): from 14 s (bands at 4 k-points) to 39 s (bands at 110 k-points) on 4 vCPUs, summing to 82 s.", "r²SCAN+SOC single point with band energies (8 atoms, 75 k-points, with a search for the band edges): 90 s on 16 vCPUs (AMD EPYC).", "Together these used 31 vCPU-minutes."]}}